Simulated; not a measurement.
{"formula": "CsRb2VO4", "space_group": "Pmn2_1", "property": "band gap", "method": {"name": "HSE06, without phonons or spin–orbit coupling, but for the values that name the coupling", "program": "dft"}, "structure": {"cell": {"a": 8.296, "b": 6.851, "c": 6.528}, "sites": [["Cs", "2a", 0, 0.0941, 0], ["Rb", "4b", 0.232, 0.3527, 0.4933], ["V", "2a", 0, 0.8154, 0.4827], ["O", "2a", 0, 0.0654, 0.4651], ["O", "2a", 0, 0.7153, 0.2403], ["O", "4b", 0.1699, 0.7383, 0.6094]], "relaxed_in": "r²SCAN", "starting_structure": "a calculated one from the Alexandria database"}, "values": {"band_gap_eV": 4.98, "gap_type": "direct", "valence_top_at": "Γ", "conduction_bottom_at": "Γ", "least_direct_gap_eV": 4.98, "band_gap_with_spin_orbit_eV": 4.98}, "ground_state": {"method": "r²SCAN", "program": "dft", "energy_above_hull_meV_per_atom": 45, "band_gap_eV": 4.09, "magnetic_order": "none"}, "notes_on_the_results": {"notes": ["Spin–orbit coupling doesn't change the gap in r²SCAN on this structure, and so is taken not to change HSE06's."], "on_the_method": {"known_error": "In our tests on 35 oxides of early transition metals to which it gave over 4 eV, HSE06's gap was always wider than the measured one, mostly an edge of absorption, by 1.0 eV on average."}}, "run_times": {"this_property": ["HSE06 single point with band energies (16 atoms, 3×3×3 k-mesh, bands at 8 k-points): 42 s on 16 vCPUs (Intel Xeon).", "r²SCAN+SOC single point with band energies (16 atoms, 36 k-points, with a search for the band edges over many further k-points): 83 s on 16 vCPUs (Intel Xeon).", "Together these used 33 vCPU-minutes.", "Of these, the runs added for a study of the band edges with spin–orbit coupling (methods run: r²SCAN+SOC) used 22 vCPU-minutes.", "A calculation may also rest on runs that weren't added for it."]}}